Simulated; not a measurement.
{"material": "amorphous Si₇₆Al₂₄ oxynitride with 16% N", "nominal_atomic_percent": {"Al": 8.76, "N": 10.16, "O": 53.35, "Si": 27.73}, "how_its_cells_were_made": "The learned potential PET-MAD-S 1.6 cooled 6 melts of about 100 atoms (starting temperature 4100 to 4400 K) at 89 to 97 K/ps, with its pressure corrected to DFT's, to 45% of their starting temperature, and then to 300 K in a few ps. VASP, in r²SCAN+rVV10 without spin, then relaxed each glass's atoms and volume at 0 K. Springs kept the hot anions from pairing. So fast a quench leaves more disorder than a real glass has, and the composition may really crystallise or unmix.", "cell": "Number 3 of 6. One cell's values scatter about the glass's.", "atoms_in_the_cell": {"Al": 8, "N": 10, "O": 53, "Si": 28}, "structure": {"method": "A learned potential's quench, last relaxed in r²SCAN+rVV10 by our DFT code.", "cubic_cell_side_angstrom": 11.152, "positions_angstrom": {"Al": [[10.64, 5.43, 1.5], [1.19, 5.69, 4.19], [4.11, 4.57, 3.89], [7.09, 6.31, 8.4], [5.97, 3.49, 1.55], [7.09, 8.72, 3.93], [9.03, 6.16, 4.36], [10.94, 2.56, 7.99]], "N": [[6.9, 5.13, 9.76], [3.08, 8.8, 3.66], [8.38, 4.45, 4.78], [10.59, 5.25, 3.43], [6.48, 6.59, 0.97], [1.37, 7.25, 5.16], [6.88, 5.84, 6.63], [0.62, 2.35, 9.75], [4.17, 7.51, 6.04], [9.16, 5.88, 0.38]], "O": [[3.12, 10.82, 6.32], [1.92, 5.12, 9.89], [7.65, 6.83, 3.42], [6.8, 2.95, 6.53], [11.01, 0.98, 7.2], [8.15, 7.56, 9.0], [0.57, 4.28, 0.75], [4.34, 4.8, 8.89], [1.7, 11.13, 4.18], [10.83, 3.04, 5.16], [1.93, 0.21, 10.87], [5.83, 2.67, 8.98], [0.1, 9.2, 3.82], [5.83, 9.7, 3.19], [5.51, 4.86, 2.69], [7.52, 10.18, 9.46], [9.7, 2.05, 0.52], [0.22, 9.46, 6.38], [9.22, 10.23, 7.47], [4.01, 9.57, 8.23], [9.99, 0.09, 2.38], [9.82, 7.42, 5.28], [9.87, 11.1, 5.03], [8.63, 9.31, 3.46], [3.05, 6.07, 3.77], [0.86, 3.7, 7.3], [10.95, 7.31, 1.37], [9.7, 2.65, 2.94], [8.72, 8.69, 0.11], [4.41, 8.5, 1.24], [6.76, 8.37, 5.57], [2.74, 2.76, 10.76], [7.55, 4.07, 1.16], [9.7, 0.43, 9.7], [0.83, 1.55, 1.76], [5.1, 3.76, 0.09], [5.34, 4.47, 5.1], [5.65, 7.55, 7.94], [5.71, 1.99, 2.35], [4.16, 0.99, 4.31], [1.51, 10.08, 1.82], [1.93, 4.36, 4.97], [6.04, 8.44, 10.39], [7.75, 1.13, 7.99], [4.05, 6.59, 10.76], [3.0, 7.1, 8.49], [2.98, 0.94, 8.65], [5.26, 7.31, 3.37], [5.26, 0.75, 7.36], [2.13, 1.98, 5.75], [3.38, 0.8, 1.85], [9.52, 2.95, 8.98], [3.48, 3.19, 3.04]], "Si": [[3.89, 11.11, 7.7], [3.31, 5.87, 9.51], [5.92, 7.22, 6.27], [7.54, 5.35, 0.18], [6.85, 4.37, 5.72], [6.29, 6.28, 2.61], [5.55, 4.06, 9.75], [3.02, 7.44, 4.76], [8.55, 11.09, 8.65], [1.92, 0.42, 1.32], [9.6, 7.45, 0.55], [2.15, 1.48, 9.91], [4.6, 8.75, 2.81], [0.04, 8.23, 5.34], [9.8, 3.75, 4.12], [1.69, 9.73, 3.37], [4.22, 1.77, 2.87], [10.42, 10.8, 6.55], [10.36, 1.6, 1.93], [7.59, 8.68, 9.99], [1.17, 3.25, 5.8], [6.38, 1.91, 7.68], [2.81, 0.69, 5.12], [5.22, 7.5, 0.24], [4.06, 8.03, 7.71], [1.43, 3.77, 10.64], [9.84, 10.28, 3.65], [10.06, 1.95, 10.13]]}}, "density": {"method": "The volume that VASP's r²SCAN+rVV10 gave after the learned potential's quench.", "known_error": "It was 4% from the measured density (root mean square) in 45 oxide glasses and dense films.", "g_per_cm3": 2.38}, "thermal_conductivity": {"method": "Calculated by the harmonic theory of Allen and Feldman, in r²SCAN+rVV10 without spin, by our plane-wave PAW DFT code. That relaxed the cell's atoms again at its volume, to 0.003 eV/Å, and found its force constants by perturbation theory, at 500 eV and Γ. They were interpolated to 4×4×4 wavevectors, with the long-ranged forces of the Born charges. A mode's diffusivity sums its couplings to the others by the heat flux, and we gave that sum's delta function a Gaussian's standard deviation of 1.6 meV, which is four spacings of the lower half of the modes. The modes have Bose–Einstein statistics, and the structure is frozen at every temperature. Anharmonicity, the long free paths of sound waves, any electrons' heat and a film's interfaces are left out.", "known_error": "It usually reads low, and it failed its check on films. For about 55 bulk oxide glasses at room temperature, it gave a median 0.8 of the measured value, and 0.65 to 1.1 for eight in ten. About a quarter of those were measured as diffusivities, which we multiplied by our own heat capacities. For 19 oxide and nitride films the median was 0.8 too, but that range was 0.5 to 1.6, and it predicted the changes between one laboratory's films no better than assuming none. In–Zn and In–Ga–Zn oxides read 0.45 to 0.75, and no oxide of Hf or Zr could be checked. Other temperatures are nearly unchecked, and the cold values can be much lower still, as Si₃N₄'s was at 100 K.", "at_300_k_w_per_m_k": 0.9, "along_x_y_and_z_at_300_k_w_per_m_k": [0.809, 0.944, 0.946], "by_temperature_w_per_m_k": {"100 K": 0.41, "150 K": 0.596, "200 K": 0.729, "250 K": 0.827, "300 K": 0.9, "400 K": 0.999, "500 K": 1.06, "600 K": 1.1}}, "dielectric_response": {"method": "Perturbation theory in r²SCAN+rVV10 by our DFT code, on a shifted 2×2×2 mesh, with the ions' part from the harmonic modes at Γ. One soft mode can dominate that part in a cell.", "known_error": "These weren't themselves checked against measurements. In 356 oxide cells both constants were a median 2% above those of a method in VASP, whose static constant erred by about 25% against measured oxides. That one was 1.6 to 1.8 times too high for five of nine films with much La or Zr, and only 0.4 to 0.6 of the four highest measured constants, those of Nb₂O₅, SrTa₂O₆, LaLuO₃ and a bismuth borate.", "electronic_dielectric_constant": 2.44, "static_dielectric_constant": 4.82, "mean_born_charges_e": {"Al": 2.57, "N": -1.99, "O": -1.66, "Si": 3.11}}, "run_times": ["r²SCAN+rVV10 relaxation, perturbation theory with a field and Allen–Feldman sums in our DFT code (99 atoms): 395 s on 16 vCPUs (AMD EPYC)."]}